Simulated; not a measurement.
{"formula": "Ti2PdAu2", "space_group": "Cmcm", "property": "plasma frequency and Fermi velocity", "method": {"name": "r²SCAN", "program": "The DFT code and BoltzTraP2 26.3.1", "known_error": "In our tests on 28 metals, its plasma frequencies missed the measured ones by 13% in the median and were mostly too high, most of all in the magnets Fe and FeSn, at 1.7 and 2.6 times the measured."}, "notes": ["BoltzTraP2 interpolated the bands from 312 irreducible k-points. The sums over the Fermi surface are at 300 K, without spin–orbit coupling. The plasma frequency is Drude's, unscreened. All electrons are taken to have one mean free path λ, which isn't calculated. Correlations that make electrons heavier are left out.", "These are the figures of the magnetic order that is given, and can change much with that order.", "The remaining notes are on the crystal's structure and ground state.", "r²SCAN can give a metal moments that are too large, or that the real one lacks, and can choose the wrong order."], "values": {"plasma_frequency_eV": 2.88, "rms_fermi_velocity_1e5_m_per_s": 3.18, "resistivity_times_mean_free_path_1e-16_ohm_m2": 20.2, "lowest_plasma_frequency_eV": 2.77, "highest_plasma_frequency_eV": 2.95, "resistivity_times_mean_free_path_along_best_axis_1e-16_ohm_m2": 17.1, "resistivity_times_mean_free_path_along_worst_axis_1e-16_ohm_m2": 27.3}, "structure": {"cell": {"a": 14.396, "b": 4.85, "c": 4.704}, "sites": [["Ti", "8g", 0.0985, 0.2036, 0.25], ["Pd", "4c", 0, 0.686, 0.25], ["Au", "8g", 0.1948, 0.7009, 0.25]], "relaxed_in": "r²SCAN", "starting_structure": "a calculated one, made by putting other elements into a structure from the Materials Project or the Crystallography Open Database and relaxing it with the learned potential PET-OMat"}, "ground_state": {"method": "r²SCAN", "program": "dft", "energy_above_hull_meV_per_atom": 67, "magnetic_order": "antiferromagnetic"}, "notes_on_the_results": {"notes": ["The plasma frequency is 2.95 eV along c, 2.92 along b and 2.77 along a, with a root mean square of 2.88. On their own k-mesh, these sums have 0.52 states per eV and atom at the Fermi level.", "The resistivity times λ is 17.1 × 10⁻¹⁶ Ω m² along c, 18.8 along b and 27.3 along a, with a harmonic mean of 20.2."]}, "run_times": {"this_property": ["r²SCAN single point with band energies, 5 runs (20 atoms, 288 k-points, spin-polarised): from 64 s (bands at 54 k-points) to 4.1 min (bands at 312 k-points) on 16 vCPUs (Intel Xeon), summing to 14 min.", "BoltzTraP2, band interpolation and Boltzmann transport, 3 runs (20 atoms): from 3 s (24 bands, 54 irreducible k-points) to 5 s (26 bands, 312 irreducible k-points) on 4 vCPUs (AMD EPYC), summing to 12 s.", "Together these used 3.7 vCPU-hours."]}}